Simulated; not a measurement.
{"formula": "SrIrVO6", "space_group": "C2", "property": "altermagnetism and spin splitting", "method": {"name": "r²SCAN", "program": "dft", "known_error": "Its classing of a given order agreed with a second analysis for all 137 antiferromagnets in our tests, so it is as sure as the calculated order and structure."}, "notes": ["These values belong to the calculated collinear order, which may well not be the real one, and another order would have others.", "The values leave out spin–orbit coupling.", "The remaining notes are on the crystal's structure and ground state.", "With spin–orbit coupling a gap in r²SCAN is usually too narrow, so it needn't be nearer the real one than the gap without.", "The magnetic orders were compared without spin–orbit coupling, which is strong on Ir, and can change which is lowest.", "r²SCAN can choose the wrong magnetic order, or give one to a crystal that really has none."], "caution": "The crystal's structure or ground state is in some doubt; see the notes after the results.", "values": {"is_altermagnet": false, "largest_spin_moment_within_a_sphere_μB": 0.73}, "structure": {"cell": {"a": 11.584, "b": 8.758, "c": 5.18, "beta": 114.58}, "sites": [["Sr", "2a", 0, 0, 0], ["Sr", "2b", 0, 0.4171, 0.5], ["Ir", "4c", 0.2466, 0.7893, 0.7307], ["V", "4c", 0.2274, 0.6322, 0.2111], ["O", "4c", 0.1475, 0.7795, 0.2961], ["O", "4c", 0.1479, 0.2468, 0.8754], ["O", "4c", 0.1501, 0.1616, 0.3927], ["O", "4c", 0.1503, 0.6294, 0.8235], ["O", "4c", 0.1521, 0.471, 0.2846], ["O", "4c", 0.1519, 0.9497, 0.7791]], "relaxed_in": "r²SCAN", "starting_structure": "a calculated one from the Alexandria database"}, "ground_state": {"method": "r²SCAN", "program": "dft", "energy_above_hull_meV_per_atom": 115, "magnetic_order": "antiferromagnetic"}, "notes_on_the_results": {"notes": ["In the calculated order, spins are parallel out to 5.00 Å, and opposed in all of the Ir–Ir pairs at 5.18 Å and in all at 5.20 Å. The real crystal's pattern can be another.", "It isn't an altermagnet, since a translation takes one spin's atoms to the other's, which makes the two spins' bands the same at every k-point. None of the orders that were searched is one.", "The remaining notes are on the crystal's structure and ground state.", "The crystal's relaxation began in space group P312 with 9 atoms in the primitive cell, and didn't keep that symmetry.", "The pattern of the opposed spins is in doubt, since the order that was lowest in rougher runs seems to lack a change of structure by which the ground state gained.", "Against the structure on which the magnetic orders were first compared, the lowest one's relaxation strains the crystal by up to 2.0% and shifts atoms by up to 0.38 Å.", "The ground state's band edges weren't searched for again with spin–orbit coupling, so its gap with that may be too wide.", "Without a U, the gap in r²SCAN of a compound with moments on an open d shell can be several times too narrow."]}}